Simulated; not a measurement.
{"formula": "LaCr4N4", "space_group": "I4/m", "property": "magnetocrystalline anisotropy and orbital moments", "method": {"name": "r²SCAN with spin–orbit coupling, in the projected form, by second variation, summed by tetrahedra, without the spins' canting", "program": "dft", "known_error": "On 20 ferromagnetic metals in our tests, given their measured structures and orders, it had the measured easy direction for 16 and the anisotropy constant within a factor of two for 10, but another order can reverse its sign. r²SCAN has no unique form for spins that can tilt. On 60 random magnets with small cells, in the DFT code but with smearing, older PAW data and coarser k-meshes, the spin–orbit part in its multicollinear form, which we trust less, differed from the projected form's by a median of 21%, and had the other sign for 6."}, "notes": ["These values belong to the calculated collinear order, which may well not be the real one, and another order would have others.", "In the calculated order, spins are opposed in all of the Cr–Cr pairs at 2.76 Å and in none at 3.00 Å. The real crystal's pattern can be another.", "The anisotropy is for 0 K, and includes the dipolar energy. We haven't tested the orbital moments against measurements.", "The remaining notes are on the crystal's structure and ground state.", "r²SCAN can give a metal moments that are too large, or that the real one lacks, and can choose the wrong order.", "r²SCAN puts the magnetic metals Cr, Fe and Co too low in energy beside many of their compounds, so this crystal's energy above the hull may be too high."], "structure": {"cell": {"a": 8.032, "c": 3.122}, "sites": [["La", "2a", 0, 0, 0], ["Cr", "8h", 0.1637, 0.384, 0], ["N", "8h", 0.2636, 0.6094, 0]], "relaxed_in": "r²SCAN", "starting_structure": "a calculated one, made by putting other elements into a structure from the Materials Project or the Crystallography Open Database and relaxing it with the learned potential PET-OMat"}, "values": {"anisotropy_constant_MJ_per_m3": 0.96, "anisotropy_energy_meV_per_magnetic_atom": 0.15, "easy_axis": "c", "direction_is_clear_of_the_k_point_error": true, "orbital_moments_μB": {"spins along c": {"Cr": -0.018}, "spins along a": {"Cr": -0.016}}}, "ground_state": {"method": "r²SCAN", "program": "dft", "energy_above_hull_meV_per_atom": 76, "magnetic_order": "antiferromagnetic"}, "notes_on_the_results": {"notes": ["Spin–orbit coupling is added to the collinear state by second variation. In r²SCAN the spin moments within atomic spheres are Cr ±2.08, N ±0.05 μB.", "The easy axis is c. Spins at right angles to it, along a, cost 0.151 meV per magnetic atom more, so K = 0.96 MJ/m³.", "In meV per magnetic atom, the energy along a less that along c is made of +0.123 from spin–orbit coupling in second variation with smearing, +0.001 from removing the smearing and +0.027 from the dipolar fields between the atoms (without a sample's shape). Half the change in each element's spin–orbit energy is La +0.006, Cr +0.118, N +0.000. That splits what two elements cause together equally between them, and would add up to the first part if second order were exact.", "Orbital moments are means over a site's atoms, projected on orthogonalised (Löwdin) atomic orbitals, in second variation, and positive where parallel to the atom's spin.", "The dipolar part is summed over the spin density of the run without spin–orbit coupling. It leaves out each atom's field on itself, taking an atom to be all the points that lie nearest to it. With touching spheres as the atoms, it would be +0.028 meV per magnetic atom, in place of +0.027.", "In its projected form, r²SCAN sees the spin density only along the direction that is being tested, so a tilt of the spins away from that direction has no exchange field. Symmetry lets the spins cant when they lie along some of these directions. The projected form leaves out the energy of that canting, which can exceed the whole anisotropy, and reverse its sign.", "The finest k-mesh has 3,000 points. The directions' energies are summed on it by tetrahedra, which have no smearing but converge more slowly with the k-mesh. The density, the spin and orbital moments and the elements' shares have a Gaussian smearing of 0.1 eV. The PAW data and the cutoff, of 561 eV, are the defaults of the DFT code."]}, "run_times": {"this_property": ["r²SCAN single point (9 atoms, 375 k-points, spin-polarised): 48 s on 4 vCPUs (Intel Xeon).", "NumPy and SciPy, dipolar sum over the spin density: 6 s on 4 vCPUs (Intel Xeon).", "r²SCAN single point with force-theorem magnetic anisotropy, continued from the converged state (9 atoms, 375 k-points, 3,000-point k-mesh for the non-self-consistent bands, spin-polarised): 8.0 min on 4 vCPUs (Intel Xeon).", "Together these used 36 vCPU-minutes."]}}